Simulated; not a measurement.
{"material": "amorphous In₀.₆Y₀.₄O₁.₅ on GaN", "family": "amorphous insulators on GaN and silicon carbide", "design": {"channel": "GaN", "host": "In", "guest": "Y", "share": 0.4, "nitrogen": 0}, "what": "one cell of amorphous In₀.₆Y₀.₄O₁.₅", "formula": "In25Y17O63", "method": "Quenched from the melt with the learned potential PET-MAD, which also gave the vibrations, and relaxed with its cell in r²SCAN (our DFT code). The gap with vibrations is from one snapshot, so its difference from the gap at rest is noisy. A gap is at Γ. It passes over one filled level for every 20 anions, and up to as many empty ones that are spread over fewer than ten atoms. The optical permittivity is from r²SCAN in VASP.", "check_against_measurements": {"summary": "Barriers for holes were compared with 18 photoemission values from three groups, mostly of simple oxides on GaN. A change of insulator within one group's values was 0.63 eV off, against 1.03 eV for predicting no change, but among the metal oxides alone it was hardly better than predicting no change. Barriers for electrons failed the same check (1.6 eV off, no better than no change), and oxynitrides, the interface's own dipole and the other properties are unchecked.", "properties": {"barrier for holes": {"bar": "missed, with an error in a change of 0.63 eV, where 0.5 was allowed and predicting no change gives 1.03", "least_change_taken_as_resolved": "0.65 eV"}}, "failed": {"barrier for electrons": "an error in a change of 1.63 eV, against a bar of 0.50 and 1.60 for predicting no change"}}, "known_limit": "Against 12 measured cases on GaN and SiC, ten of this method's conduction edges were within about 0.8 eV, as often high as low. MgO's was about 3 eV too low, and that of an oxide of Al and Ti 1.5 eV too high. So a change in the barrier for electrons between insulators was no better than predicting none.", "caveats": ["By our own rule, a cell is partly crystallised if its cations' strongest Bragg peak is over half a perfect crystal's. Glassy ones have 0.15 to 0.4 of it, and some lie between.", "The hybrid's gaps of these glasses can miss those of real films by about 2 eV either way. Silica's is 9.9 eV against a measured 8.9 (Afanas'ev and Stesmans, 2000), and MgO's barriers on GaN are 2.3 eV for holes and 0.1 for electrons, against a measured 1.2 and 2.8 (Supardan and colleagues, 2019)."], "quench_ps": 13.8, "partly_crystallised": false, "density_g_cm3": 6.073, "optical_permittivity_zz": 4.125, "gap_ev": {"r2scan": 2.234, "hse06": 3.169, "dielectric_dependent_pbe0": 3.83, "dielectric_dependent_pbe0_with_vibrations": 3.622}, "cations": {"In": {"anions_around": 5.52, "median_bond_angstrom": 2.17}, "Y": {"anions_around": 6.647, "median_bond_angstrom": 2.309}}, "largest_force_left_ev_angstrom": 0.061, "structure_from_learned_potential": {"lattice_angstrom": [[11.495, 0.0, 0.0], [0.0, 11.495, 0.0], [0.0, 0.0, 11.495]], "sites_fractional": [["O", 0.5215, 0.6184, 0.9225], ["In", 0.5436, 0.8144, 0.2388], ["In", 0.0705, 0.5177, 0.2949], ["Y", 0.1634, 0.7544, 0.8129], ["In", 0.6375, 0.2532, 0.3005], ["O", 0.8173, 0.79, 0.4726], ["O", 0.8111, 0.9759, 0.6463], ["In", 0.9801, 0.5046, 0.0015], ["O", 0.6949, 0.8982, 0.2869], ["O", 0.8973, 0.3784, 0.1171], ["In", 0.7719, 0.5023, 0.1793], ["O", 0.9145, 0.9833, 0.8791], ["O", 0.0211, 0.8802, 0.4127], ["In", 0.5657, 0.5539, 0.3593], ["O", 0.3939, 0.7268, 0.1755], ["O", 0.5201, 0.4004, 0.2421], ["O", 0.3374, 0.8079, 0.7386], ["O", 0.0878, 0.2218, 0.0271], ["O", 0.4351, 0.4704, 0.4583], ["In", 0.0723, 0.0554, 0.9607], ["O", 0.2504, 0.7256, 0.4985], ["O", 0.2564, 0.527, 0.3136], ["In", 0.268, 0.5954, 0.1271], ["O", 0.8869, 0.1321, 0.0914], ["O", 0.7273, 0.4102, 0.3341], ["O", 0.023, 0.0815, 0.3064], ["O", 0.1331, 0.1072, 0.7899], ["Y", 0.8537, 0.4968, 0.4658], ["O", 0.014, 0.6412, 0.8814], ["O", 0.7528, 0.1198, 0.3373], ["O", 0.3896, 0.1975, 0.0689], ["In", 0.7718, 0.0195, 0.1693], ["Y", 0.5239, 0.0532, 0.0291], ["Y", 0.8399, 0.986, 0.4587], ["O", 0.5762, 0.8828, 0.7218], ["O", 0.1665, 0.7455, 0.2041], ["O", 0.1154, 0.4857, 0.1193], ["O", 0.3572, 0.449, 0.0672], ["Y", 0.7256, 0.7141, 0.6368], ["O", 0.738, 0.2198, 0.8408], ["In", 0.1281, 0.0258, 0.452], ["Y", 0.7047, 0.5797, 0.9111], ["O", 0.399, 0.1778, 0.6813], ["O", 0.1011, 0.8663, 0.9689], ["O", 0.6758, 0.5701, 0.5037], ["O", 0.6577, 0.6531, 0.2354], ["Y", 0.0121, 0.2371, 0.203], ["In", 0.4147, 0.7848, 0.5683], ["O", 0.6802, 0.4276, 0.0342], ["Y", 0.2351, 0.2692, 0.7309], ["In", 0.3908, 0.1323, 0.5036], ["In", 0.296, 0.7707, 0.3328], ["O", 0.0712, 0.8609, 0.679], ["O", 0.6381, 0.2018, 0.1164], ["In", 0.5416, 0.4847, 0.6204], ["Y", 0.9094, 0.7927, 0.9653], ["O", 0.4756, 0.7408, 0.3959], ["In", 0.7774, 0.356, 0.7271], ["O", 0.7592, 0.7626, 0.8388], ["O", 0.2267, 0.2634, 0.2376], ["In", 0.0385, 0.2745, 0.5121], ["Y", 0.0671, 0.913, 0.2209], ["O", 0.8406, 0.6228, 0.0484], ["O", 0.2125, 0.1764, 0.5119], ["O", 0.2089, 0.3865, 0.8748], ["Y", 0.2494, 0.53, 0.5425], ["In", 0.8104, 0.7535, 0.2912], ["O", 0.9035, 0.3697, 0.6023], ["O", 0.4198, 0.9107, 0.9316], ["In", 0.5511, 0.243, 0.7716], ["O", 0.2755, 0.6741, 0.9568], ["O", 0.2548, 0.9596, 0.3377], ["In", 0.7925, 0.2696, 0.0077], ["In", 0.3563, 0.3708, 0.3131], ["Y", 0.0111, 0.5058, 0.7249], ["In", 0.5165, 0.3481, 0.0637], ["In", 0.319, 0.0979, 0.2201], ["In", 0.494, 0.7621, 0.83], ["O", 0.0609, 0.5607, 0.4684], ["O", 0.688, 0.9607, 0.0174], ["O", 0.9938, 0.3574, 0.3593], ["Y", 0.2939, 0.8507, 0.0556], ["In", 0.9855, 0.0139, 0.7119], ["O", 0.1563, 0.6177, 0.6845], ["O", 0.9853, 0.1032, 0.5481], ["Y", 0.0339, 0.737, 0.5412], ["O", 0.3985, 0.9654, 0.5571], ["O", 0.1951, 0.0134, 0.1095], ["O", 0.449, 0.1983, 0.3491], ["O", 0.89, 0.4236, 0.8634], ["In", 0.2384, 0.3113, 0.0427], ["O", 0.4412, 0.959, 0.175], ["O", 0.8963, 0.6216, 0.6255], ["O", 0.3679, 0.4508, 0.6856], ["O", 0.6918, 0.52, 0.7356], ["Y", 0.4109, 0.9906, 0.7494], ["O", 0.4815, 0.357, 0.8858], ["O", 0.8948, 0.8602, 0.16], ["Y", 0.7205, 0.9746, 0.8201], ["Y", 0.3621, 0.5095, 0.8689], ["O", 0.6229, 0.3168, 0.6256], ["O", 0.5509, 0.0814, 0.8431], ["O", 0.521, 0.6671, 0.6571], ["O", 0.8973, 0.5922, 0.2932], ["O", 0.1369, 0.3814, 0.6201]]}, "structure_after_r2scan": {"lattice_angstrom": [[11.197, 0.266, 0.033], [0.266, 11.062, 0.0], [0.033, 0.0, 11.906]], "sites_fractional": [["O", 0.5178, 0.5982, 0.8987], ["In", 0.5347, 0.8138, 0.2417], ["In", 0.0769, 0.5329, 0.297], ["Y", 0.1372, 0.7756, 0.8138], ["In", 0.6315, 0.2478, 0.3051], ["O", 0.8144, 0.8212, 0.4715], ["O", 0.8201, 0.0666, 0.6308], ["In", 0.998, 0.5035, 0.9928], ["O", 0.6846, 0.9084, 0.2549], ["O", 0.9036, 0.3746, 0.1106], ["In", 0.7769, 0.5057, 0.1743], ["O", 0.9177, 0.9215, 0.8266], ["O", 0.0365, 0.8774, 0.4146], ["In", 0.5695, 0.5488, 0.3636], ["O", 0.3808, 0.7314, 0.1754], ["O", 0.51, 0.3968, 0.2531], ["O", 0.3394, 0.8125, 0.7453], ["O", 0.1138, 0.2401, 0.9948], ["O", 0.44, 0.4773, 0.4697], ["In", 0.0695, 0.058, 0.9771], ["O", 0.2483, 0.7285, 0.5065], ["O", 0.269, 0.5346, 0.3089], ["In", 0.257, 0.6021, 0.1236], ["O", 0.9143, 0.1254, 0.0628], ["O", 0.7269, 0.4124, 0.3268], ["O", 0.9714, 0.0773, 0.2828], ["O", 0.1312, 0.0846, 0.8098], ["Y", 0.8585, 0.4814, 0.4598], ["O", 0.9924, 0.66, 0.8781], ["O", 0.7504, 0.1192, 0.3533], ["O", 0.4183, 0.1981, 0.0947], ["In", 0.7975, 0.0371, 0.1784], ["Y", 0.5518, 0.0502, 0.0263], ["Y", 0.8792, 0.0194, 0.4503], ["O", 0.5779, 0.9068, 0.6972], ["O", 0.1395, 0.7169, 0.2303], ["O", 0.1182, 0.4769, 0.1274], ["O", 0.367, 0.4631, 0.0609], ["Y", 0.7179, 0.7336, 0.614], ["O", 0.7996, 0.1793, 0.8314], ["In", 0.1826, 0.9583, 0.5017], ["Y", 0.7117, 0.55, 0.8897], ["O", 0.3506, 0.1851, 0.6998], ["O", 0.097, 0.8723, 0.9867], ["O", 0.6809, 0.5624, 0.5096], ["O", 0.655, 0.6531, 0.2425], ["Y", 0.026, 0.2411, 0.1985], ["In", 0.4099, 0.7932, 0.5731], ["O", 0.6769, 0.4146, 0.0271], ["Y", 0.1962, 0.2725, 0.8043], ["In", 0.4102, 0.1781, 0.5322], ["In", 0.2932, 0.7338, 0.3382], ["O", 0.0916, 0.8805, 0.6477], ["O", 0.6653, 0.184, 0.1297], ["In", 0.5483, 0.4816, 0.6156], ["Y", 0.8832, 0.8043, 0.9773], ["O", 0.4766, 0.7437, 0.4002], ["In", 0.7582, 0.2554, 0.6734], ["O", 0.7189, 0.7379, 0.8139], ["O", 0.2282, 0.2574, 0.2349], ["In", 0.0713, 0.2877, 0.5092], ["Y", 0.0768, 0.9126, 0.2326], ["O", 0.8268, 0.6177, 0.0387], ["O", 0.2623, 0.3042, 0.4832], ["O", 0.1473, 0.4534, 0.8795], ["Y", 0.2504, 0.5064, 0.567], ["In", 0.808, 0.7681, 0.2962], ["O", 0.8895, 0.3413, 0.586], ["O", 0.4423, 0.9134, 0.9266], ["In", 0.4958, 0.282, 0.7729], ["O", 0.2608, 0.6894, 0.96], ["O", 0.2589, 0.9428, 0.337], ["In", 0.8187, 0.2747, 0.9801], ["In", 0.3474, 0.3619, 0.3354], ["Y", 0.9984, 0.509, 0.7382], ["In", 0.5224, 0.3496, 0.0821], ["In", 0.3347, 0.0878, 0.2383], ["In", 0.5204, 0.762, 0.8187], ["O", 0.0683, 0.5432, 0.4746], ["O", 0.7223, 0.9509, 0.9892], ["O", 0.0041, 0.3533, 0.3539], ["Y", 0.3055, 0.8633, 0.0447], ["In", 0.9926, 0.0348, 0.7061], ["O", 0.1436, 0.627, 0.6873], ["O", 0.0543, 0.1038, 0.5385], ["Y", 0.0307, 0.7281, 0.5415], ["O", 0.3593, 0.9869, 0.5615], ["O", 0.1975, 0.0245, 0.1229], ["O", 0.4523, 0.1812, 0.3593], ["O", 0.8819, 0.4235, 0.8712], ["In", 0.261, 0.3111, 0.0608], ["O", 0.4477, 0.9576, 0.1567], ["O", 0.8849, 0.622, 0.6199], ["O", 0.3844, 0.4529, 0.7024], ["O", 0.6481, 0.4057, 0.7553], ["Y", 0.4089, 0.0019, 0.756], ["O", 0.3646, 0.3178, 0.8956], ["O", 0.9019, 0.8588, 0.1653], ["Y", 0.7272, 0.9921, 0.8047], ["Y", 0.3395, 0.5248, 0.8741], ["O", 0.5717, 0.2571, 0.6003], ["O", 0.5532, 0.1146, 0.8459], ["O", 0.5309, 0.6718, 0.6509], ["O", 0.8946, 0.5965, 0.299], ["O", 0.1239, 0.3704, 0.6586]]}, "run_times": ["r²SCAN and HSE06 on the channel's crystal in our DFT code (4 atoms): 11 s on 16 vCPUs (Intel Xeon).", "melt, quench and vibrations of the glass with PET-MAD, 6 runs (105 atoms): 1,404 to 2,245 s each on 4 vCPUs (AMD EPYC).", "r²SCAN relaxation of the glass in our DFT code, 6 runs (105 atoms): 129 to 662 s each on 16 vCPUs (AMD EPYC, Intel Xeon).", "levels of the glass in our DFT code, once with HSE06 and twice with dielectric-dependent PBE0, 6 runs (105 atoms): 390 to 559 s each on 16 vCPUs (Intel Xeon).", "melt and quench of the insulator on the channel with PET-MAD, 10 runs (292 atoms): 1,237 to 1,645 s each on 16 vCPUs (AMD EPYC).", "r²SCAN relaxation of the stack in our DFT code, 10 runs (382 atoms): 281 to 666 s each on 16 vCPUs (AMD EPYC, Intel Xeon)."]}